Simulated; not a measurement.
{"formula": "Ca3Pt4As4", "space_group": "Pmmm", "property": "orbital make-up of the electronic states", "method": {"name": "r²SCAN, with Löwdin's projections of the states", "program": "our DFT code", "known_error": "In our tests on 61 crystals, our DFT code and VASP agreed within 0.05 eV on a centre and 1 point on a share nine times in ten, but another choice of orbitals often changes a share by 10 to 60% of itself, and typically moves a centre by 0.1 eV, or by 0.3 for an early metal's d and 0.7 for a metal's p."}, "notes": ["Our DFT code projects the states on free atoms' orbitals, made orthogonal by Löwdin's method, and our own script averages over energy, so counts and shares are approximate.", "A shell's centre is the mean energy of the middle 80% of its filled states, over all its element's atoms, and its marks are the means around their 10% and 90% points. Its count includes its share of the bonds, so a formally empty shell has one too.", "Energies are from the Fermi level, and states are counted down to −12 eV, or −17 for As 4s and As 4p. A shell may have gaps between its marks, so its centre is a mean and needn't be a level. Weight in a distant band can pull a mark far out, and the centre too.", "Densities of states are of both spins, and are converged to about 5%, except beside narrow peaks and in dips. Those at the Fermi level are averaged over about 0.1 eV, so beside a steep edge they take in its tail.", "The rest of the states lies in shells that aren't named, such as most elements' outer s, or in no orbital, as between the atoms. Most metals' empty p shells aren't projected on, so their neighbours' counts and shares take in part of that weight.", "The empty d shell of Ca is projected on for the shares, and not for the counts.", "The d shell of Ca is wide enough to take in part of the neighbours' states, so its weight at the Fermi level can be too high.", "These states are calculated without spin–orbit coupling, which would split Pt 5d."], "values": {"filled_shells": {"Pt 5d": {"electrons_per_atom": 9.0, "centre_eV": -3.57, "lower_mark_eV": -5.6, "upper_mark_eV": -1.7}, "As 4s": {"electrons_per_atom": 1.7, "centre_eV": -11.89, "lower_mark_eV": -13.3, "upper_mark_eV": -5.7}, "As 4p": {"electrons_per_atom": 4.0, "centre_eV": -4.06, "lower_mark_eV": -6.8, "upper_mark_eV": -0.8}}, "states_at_the_fermi_level_per_eV_per_atom": 0.47, "mean_states_per_eV_per_atom_in_ranges_from_the_fermi_level": {"−1.5 to 0 eV": 0.43, "−0.3 to 0 eV": 0.42, "0 to 0.3 eV": 0.28, "0 to 1.5 eV": 0.29}, "shares_at_the_fermi_level_percent": {"Pt 5d": 51, "As 4p": 28, "Ca 3d": 10, "As 4s": 2, "the rest": 9}, "states_at_the_fermi_level_per_eV_per_atom_of_its_element": {"Ca 3d": 0.18, "Pt 5d": 0.66, "As 4s": 0.029, "As 4p": 0.36}}, "structure": {"cell": {"a": 4.114, "b": 4.268, "c": 12.557}, "sites": [["Ca", "1a", 0, 0, 0], ["Ca", "2r", 0, 0.5, 0.2991], ["Pt", "1c", 0, 0, 0.5], ["Pt", "1h", 0.5, 0.5, 0.5], ["Pt", "2s", 0.5, 0, 0.1878], ["As", "2s", 0.5, 0, 0.3794], ["As", "2t", 0.5, 0.5, 0.0999]], "relaxed_in": "r²SCAN", "starting_structure": "a calculated one from the Open Quantum Materials Database"}, "ground_state": {"method": "r²SCAN", "program": "our DFT code", "energy_above_hull_meV_per_atom": 52, "magnetic_order": "none"}, "notes_on_the_results": {"notes": ["Within 1.5 eV of the Fermi level the density of states, per eV and atom and averaged over about 0.1 eV, is highest (0.50) at −0.05 eV. Within 1.5 eV of the Fermi level it is lowest (0.21) at +0.30 eV."]}, "run_times": {"this_property": ["Our DFT code, r²SCAN single point with density of states, 2 runs (11 atoms, 216 k-points, 1,440-point k-mesh for the density of states): 32 to 35 s each on 16 vCPUs (AMD EPYC).", "Of these, the runs added for the analysis of the shells (methods run: r²SCAN) used 9.3 vCPU-minutes.", "Of these, the runs added for the analysis of the Fermi level (methods run: r²SCAN) used 8.5 vCPU-minutes.", "A calculation may also rest on runs that weren't added for it."]}}